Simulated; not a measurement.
{"formula": "MoRh2B4", "space_group": "Immm", "property": "orbital make-up of the electronic states", "method": {"name": "r²SCAN, with Löwdin's projections of the states", "program": "our DFT code", "known_error": "In our tests on 61 crystals, our DFT code and VASP agreed within 0.05 eV on a centre and 1 point on a share nine times in ten, but another choice of orbitals often changes a share by 10 to 60% of itself, and typically moves a centre by 0.1 eV, or by 0.3 for an early metal's d and 0.7 for a metal's p."}, "notes": ["Our DFT code projects the states on free atoms' orbitals, made orthogonal by Löwdin's method, and our own script averages over energy, so counts and shares are approximate.", "A shell's centre is the mean energy of the middle 80% of its filled states, over all its element's atoms, and its marks are the means around their 10% and 90% points. Its count includes its share of the bonds, so a formally empty shell has one too.", "Energies are from the Fermi level, and states are counted down to −12 eV, or −17 for Mo 4d and B 2p. A shell may have gaps between its marks, so its centre is a mean and needn't be a level. Weight in a distant band can pull a mark far out, and the centre too.", "Densities of states are of both spins, and are converged to about 5%, except beside narrow peaks and in dips. Those at the Fermi level are averaged over about 0.1 eV, so beside a steep edge they take in its tail.", "The rest of the states lies in shells that aren't named, such as most elements' outer s, or in no orbital, as between the atoms. Most metals' empty p shells aren't projected on, so their neighbours' counts and shares take in part of that weight."], "values": {"filled_shells": {"Mo 4d": {"electrons_per_atom": 5.1, "centre_eV": -4.4, "lower_mark_eV": -9.5, "upper_mark_eV": -1.1}, "Rh 4d": {"electrons_per_atom": 8.0, "centre_eV": -3.93, "lower_mark_eV": -7.1, "upper_mark_eV": -1.3}, "B 2p": {"electrons_per_atom": 2.5, "centre_eV": -6.31, "lower_mark_eV": -10.7, "upper_mark_eV": -2.6}}, "states_at_the_fermi_level_per_eV_per_atom": 0.25, "mean_states_per_eV_per_atom_in_ranges_from_the_fermi_level": {"−1.5 to 0 eV": 0.34, "−0.3 to 0 eV": 0.2, "0 to 0.3 eV": 0.29, "0 to 1.5 eV": 0.45}, "shares_at_the_fermi_level_percent": {"Rh 4d": 39, "Mo 4d": 34, "B 2p": 22, "the rest": 5}, "states_at_the_fermi_level_per_eV_per_atom_of_its_element": {"Mo 4d": 0.59, "Rh 4d": 0.34, "B 2p": 0.098}}, "structure": {"cell": {"a": 3.128, "b": 3.22, "c": 12.886}, "sites": [["Mo", "2a", 0, 0, 0], ["Rh", "4j", 0.5, 0, 0.1831], ["B", "4i", 0, 0, 0.4303], ["B", "4j", 0.5, 0, 0.3548]], "relaxed_in": "r²SCAN", "starting_structure": "a calculated one from the Alexandria database"}, "ground_state": {"method": "r²SCAN", "program": "our DFT code", "energy_above_hull_meV_per_atom": 64, "magnetic_order": "none"}, "notes_on_the_results": {"notes": ["Within 1.5 eV of the Fermi level the density of states, per eV and atom and averaged over about 0.1 eV, is highest (0.67) at −1.35 eV. It stays above half of that from −2.88 to −0.93 eV, which reaches beyond those 1.5 eV. Within 1.5 eV of the Fermi level it is lowest (0.13) at −0.45 eV."]}, "run_times": {"this_property": ["Our DFT code, r²SCAN single point with density of states (7 atoms, 12×12×12 k-mesh, 22×22×22 k-mesh for the density of states): 15 s on 16 vCPUs (AMD EPYC)."]}}